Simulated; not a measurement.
{"formula": "Zr2SeS3", "space_group": "C2/m", "property": "point defect", "of": {"defect": "N on Se's site"}, "method": {"name": "r²SCAN+rVV10 supercell at one k-point, searched from several starting structures in PBEsol, corrected for its size, and set against HSE06's band edges", "program": "VASP 6.6.1, with our DFT code for the band edges and the permittivity, and pydefect 0.10.1 for the correction", "known_error": "Twenty-four acceptors' levels were 0.26 eV from measured ones on average, and mostly too deep; formation energies were 0.5 eV off for Schottky and Frenkel pairs, nearly all in halides, and a like calculation of neutral oxygen vacancies was 0.8 eV off."}, "notes": ["Charges from +1 to −1 were calculated, in a supercell of 48 atoms whose images lie 9.8 Å apart. There, at one mean-value k-point, away from Γ, VASP relaxed nine defect structures with PBEsol, and then, with r²SCAN+rVV10, the best at each charge that the defect held. A relaxation stops, often at its first step in the second functional, once it is predicted to gain under 4 meV more in the first or 8 meV in the second, and that gain is counted. One that runs out of steps may have up to 50 meV left. The size correction (after Kumagai and Oba) uses a static permittivity of 5 to 46 by axis.", "N₂ is taken as no richer than at 1000 K and 1 bar, and all else is at 0 K.", "Only the nearest neighbours are listed, so longer bonds may be left out."], "caution": "Some of these results are doubtful; see the notes after them.", "values": {"host_band_gap_eV": 1.34, "stable_charges": [0, -1], "transition_levels": [{"charges": "0/-1", "above_valence_band_eV": 0.01, "below_conduction_band_eV": 1.33, "kind": "shallow acceptor"}], "formation_energy_with_fermi_level_at_valence_band_top_eV": {"0": 1.76, "-1": 1.77}, "formation_energy_with_fermi_level_in_mid_gap_eV": 1.1, "growth_for_these_energies": {"favours_the_defect": "most", "chemical_potentials_from_elements_at_0_K_eV": {"N": -1.03, "Se": -0.54}, "in_equilibrium_with": ["the phases into which the crystal would decompose, in its place", "N₂ gas at 1000 K and 1 bar", "solid ZrS₂ from the Materials Project", "solid ZrSe₂ from the Materials Project", "solid Zr₂N₂S from the Materials Project"]}}, "structure": {"cell": {"a": 16.075, "b": 3.707, "c": 12.832, "beta": 130.54}, "sites": [["Zr", "4i", 0.2457, 0, 0.1206], ["Zr", "4i", 0.2528, 0, 0.626], ["Se", "4i", 0.1209, 0, 0.6865], ["S", "4i", 0.1314, 0, 0.1949], ["S", "4i", 0.3677, 0, 0.0549], ["S", "4i", 0.3662, 0, 0.5518]], "relaxed_in": "r²SCAN+rVV10", "starting_structure": "a calculated one from the Alexandria database"}, "ground_state": {"method": "r²SCAN+rVV10", "program": "our DFT code", "energy_above_hull_meV_per_atom": 10, "magnetic_order": "none"}, "notes_on_the_results": {"notes": ["Aligned by the mean electrostatic potential, HSE06's valence-band top lies 0.24 eV below r²SCAN+rVV10's, and its conduction-band bottom 0.18 eV above r²SCAN+rVV10's, whose gap is 0.92 eV with the supercell's settings. Unless it is said below, a deep level stays put while those edges move, so its depth changes by that edge's shift.", "The level (0/−1) is shallow: no deeper state of its hole was found by a search that began in PBEsol, and a hydrogen-like model with a calculated band mass of 0.47 free-electron masses binds it by roughly 0.013 eV.", "At a charge of −1, it has 3 Zr at 2.06 Å, where Se had 3 Zr at 2.69 Å, and lies 0.9 Å off the site.", "These energies put the crystal 10 meV per atom above its competing phases of other formulas, which is within the functional's error, so it is taken as level with them, which narrows the chemical potentials' range or fixes them.", "With the Fermi level at the valence-band top, the formation energy is 2.62 eV at a charge of +1. By these runs that charge is never stable, and in a larger cell the defect may not keep it.", "The remaining notes are on the crystal's structure and ground state.", "At its size, the gap in r²SCAN+rVV10 is typically 20 to 40% too narrow, by our tests, and can be under half the real one."]}, "run_times": {"this_property": ["Our DFT code, r²SCAN single point, 2 runs (12 atoms): 14 s (36 k-points) and 24 s (135 k-points) on 4 vCPUs (AMD EPYC).", "Our DFT code, r²SCAN single point with band energies, 2 runs (12 atoms, 80 k-points): 9 s (bands at 69 k-points) and 15 s (bands at 157 k-points) on 16 vCPUs (AMD EPYC).", "Our DFT code, HSE06 single point with band energies (12 atoms, 60 k-points, bands at 4 k-points): 2.8 min on 16 vCPUs (AMD EPYC).", "Our DFT code, r²SCAN single point with band energies (12 atoms, 81 k-points, bands at 4 k-points): 12 s on 4 vCPUs (AMD EPYC).", "Our DFT code, r²SCAN DFPT Γ-point phonons, permittivity and Born charges with their ground state (12 atoms, 80 k-points, 320-point k-mesh for the density and further k-points of its own for the field's response): 2.5 min on 16 vCPUs (AMD EPYC).", "pydefect, finite-size charge corrections, 8 runs: 2 to 4 s each on 4 vCPUs (AMD EPYC), summing to 27 s.", "Its runs, timed or not, include those on the perfect crystal, and any on an element, but not those behind its hull of competing phases."]}}